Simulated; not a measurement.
{"formula": "Rb2Pu2ZrTe6", "space_group": "C2/m", "property": "orbital make-up of the electronic states", "method": {"name": "r²SCAN+rVV10, with Löwdin's projections of the states", "program": "our DFT code", "known_error": "In our tests on 61 crystals, our DFT code and VASP agreed within 0.05 eV on a centre and 1 point on a share nine times in ten, but another choice of orbitals often changes a share by 10 to 60% of itself, and typically moves a centre by 0.1 eV, or by 0.3 for an early metal's d and 0.7 for a metal's p."}, "notes": ["Our DFT code projects the states on free atoms' orbitals, made orthogonal by Löwdin's method, and our own script averages over energy, so counts and shares are approximate.", "A shell's centre is the mean energy of the middle 80% of its filled states, over all its element's atoms, and its marks are the means around their 10% and 90% points. Its count includes its share of the bonds, so a formally empty shell has one too.", "Energies are from the valence-band top, and states are counted down to −12 eV, or −17 for Rb 4p, Pu 6d, Zr 4d, Te 5s and Te 5p. A shell may have gaps between its marks, so its centre is a mean and needn't be a level. Weight in a distant band can pull a mark far out, and the centre too.", "In reality the 5f states of Pu are much changed by spin–orbit coupling and by correlation, which are left out, so their figures are only a rough guide.", "The shares of the highest filled and the lowest empty state are means over any states that are degenerate with them. Those within 0.3 eV can differ, since a flatter band nearby can outweigh that state.", "The rest of the states lies in shells that aren't named, such as most elements' outer s, or in no orbital, as between the atoms. Most metals' empty p shells aren't projected on, so their neighbours' counts and shares take in part of that weight.", "The d shell of Pu is wide enough to take in part of the neighbours' states, so its weight in the filled states can be too high.", "These states are calculated without spin–orbit coupling, which would split Rb 4p and Te 5p.", "The remaining notes are on the crystal's structure and ground state.", "A partly filled 5f shell has several states in r²SCAN, and a calculation can end in one that is up to 0.1 eV per atom above the lowest, with another gap and another ranking of the magnetic orders.", "With moments on an open 5f shell, the gap in r²SCAN+rVV10 was typically one to two thirds of HSE06's in our tests, both without spin–orbit coupling, which may narrow them.", "r²SCAN+rVV10 can choose the wrong magnetic order, or give one to a crystal that really has none."], "caution": "The crystal's structure or ground state is in some doubt; see the notes after the results.", "values": {"filled_shells": {"Rb 4p": {"electrons_per_atom": 6.0, "centre_eV": -11.63, "lower_mark_eV": -11.8, "upper_mark_eV": -11.2}, "Pu 6d": {"electrons_per_atom": 2.1, "centre_eV": null, "lower_mark_eV": null, "upper_mark_eV": -1.4}, "Pu 5f": {"electrons_per_atom": 5.3, "centre_eV": -0.83, "lower_mark_eV": -1.8, "upper_mark_eV": -0.3}, "Zr 4d": {"electrons_per_atom": 2.7, "centre_eV": null, "lower_mark_eV": null, "upper_mark_eV": -1.6}, "Te 5s": {"electrons_per_atom": 1.7, "centre_eV": -10.52, "lower_mark_eV": -11.2, "upper_mark_eV": -9.6}, "Te 5p": {"electrons_per_atom": 4.6, "centre_eV": -2.13, "lower_mark_eV": -3.3, "upper_mark_eV": -1.0}}, "shares_within_0.3_eV_of_the_valence_band_top_percent": {"Pu 5f": 81, "Te 5p": 16, "Zr 4d": 1, "Pu 6d": 1, "the rest": 1}, "shares_within_0.3_eV_of_the_conduction_band_bottom_percent": {"Pu 5f": 82, "Te 5p": 8, "Zr 4d": 6, "Pu 6d": 2, "the rest": 2}, "shares_of_the_highest_filled_state_percent": {"Te 5p": 66, "Pu 5f": 29, "Zr 4d": 2, "Pu 6d": 1, "the rest": 1}, "shares_of_the_lowest_empty_state_percent": {"Pu 5f": 93, "Pu 6d": 2, "Te 5p": 2, "Zr 4d": 1, "the rest": 1}}, "structure": {"cell": {"a": 7.712, "b": 13.152, "c": 8.944, "beta": 107.36}, "sites": [["Rb", "4g", 0, 0.1726, 0], ["Pu", "4h", 0, 0.3321, 0.5], ["Zr", "2c", 0, 0, 0.5], ["Te", "4i", 0.2457, 0, 0.3025], ["Te", "8j", 0.2287, 0.1554, 0.7003]], "relaxed_in": "r²SCAN+rVV10", "starting_structure": "a calculated one from the Alexandria database"}, "ground_state": {"method": "r²SCAN+rVV10", "program": "our DFT code", "energy_above_hull_meV_per_atom": 30, "magnetic_order": "antiferromagnetic"}, "notes_on_the_results": {"notes": ["Part of Pu 6d lies far down, among the s bands, which pull its lower mark down to −10.6 eV, and can pull its centre too, which comes out at −3.66 eV, so neither is given as a value.", "Part of Zr 4d lies far down, among the s bands, which pull its lower mark down to −6.7 eV, and can pull its centre too, which comes out at −2.64 eV, so neither is given as a value.", "The highest energy at which Rb 4p holds most of the states is −11.48 eV, and the next band begins 0.10 eV above that.", "The remaining notes are on the crystal's structure and ground state.", "The ground state's moments on plutonium are the spins alone, without the orbital moments that spin–orbit coupling brings. The real moments on plutonium, and their order, may be quite different, or they may vanish.", "In its magnetic order, a distortion strains the crystal by up to 0.4%, which is averaged out in the structure that is given.", "The ground state's band edges weren't searched for again with spin–orbit coupling, so its gap with that may be too wide."]}, "run_times": {"this_property": ["Our DFT code, r²SCAN+rVV10 single point with density of states (22 atoms, 48 k-points, 280-point k-mesh for the density of states, spin-polarised): 27 min on 32 vCPUs (Intel Xeon)."]}}